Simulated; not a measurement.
{"formula": "BaCu2H4", "space_group": "Cc", "property": "electric field gradients and quadrupole couplings", "method": {"name": "r²SCAN", "program": "dft", "known_error": "In our tests on 74 crystals, 83 quadrupole couplings of various elements lay typically 10% from the measured ones, and within 25% four times in five, though small ones can be far off."}, "notes": ["The gradients are for atoms at rest. Vzz is the tensor's principal value of largest size. A coupling is the size of eQVzz/h, for the isotope's tabulated quadrupole moment Q (Stone, IAEA, INDC(NDS)-0833, 2021). A site's number counts its element's sites in the structure's order.", "Our tests had no ²H.", "The remaining notes are on the crystal's structure and ground state.", "The gap in r²SCAN is typically 20 to 30% too narrow, by our tests."], "caution": "Some of these results are doubtful; see the notes after them.", "structure": {"cell": {"a": 6.752, "b": 12.732, "c": 5.157, "beta": 126.46}, "sites": [["Ba", "4a", 0, 0.1375, 0], ["Cu", "4a", 0.0218, 0.4925, 0.0821], ["Cu", "4a", 0.3925, 0.169, 0.7926], ["H", "4a", 0.1378, 0.2502, 0.581], ["H", "4a", 0.2195, 0.4858, 0.9825], ["H", "4a", 0.2686, 0.0628, 0.8402], ["H", "4a", 0.4715, 0.1449, 0.548]], "relaxed_in": "r²SCAN", "starting_structure": "a calculated one from the Alexandria database"}, "values": {"sites": {"Ba": {"Vzz_1e21_V_per_m2": 9.64, "asymmetry": 0.29, "isotope": "137Ba", "quadrupole_coupling_size_MHz": 55.0, "highest_NQR_line_MHz": 27.9}, "Cu1": {"Vzz_1e21_V_per_m2": 3.16, "asymmetry": 0.4, "Vzz_axis": "at 80° to the line to its nearest atom, an H", "isotope": "63Cu", "quadrupole_coupling_size_MHz": 16.8, "highest_NQR_line_MHz": 8.62}, "Cu2": {"Vzz_1e21_V_per_m2": 2.13, "asymmetry": 0.8, "Vzz_axis": "at 70° to the line to its nearest atom, an H", "isotope": "63Cu", "quadrupole_coupling_size_MHz": 11.3, "highest_NQR_line_MHz": 6.23}, "H1": {"Vzz_1e21_V_per_m2": 0.76, "asymmetry": 0.07, "isotope": "2H", "quadrupole_coupling_size_MHz": 0.053, "highest_NQR_line_MHz": 0.04}, "H2": {"Vzz_1e21_V_per_m2": -0.5, "asymmetry": 0.4, "isotope": "2H", "quadrupole_coupling_size_MHz": 0.035, "highest_NQR_line_MHz": 0.029}, "H3": {"Vzz_1e21_V_per_m2": -0.55, "asymmetry": 0.32, "isotope": "2H", "quadrupole_coupling_size_MHz": 0.038, "highest_NQR_line_MHz": 0.031}, "H4": {"Vzz_1e21_V_per_m2": -0.33, "asymmetry": 0.86, "isotope": "2H", "quadrupole_coupling_size_MHz": 0.023, "highest_NQR_line_MHz": 0.022}}}, "ground_state": {"method": "r²SCAN", "program": "dft", "energy_above_hull_meV_per_atom": 48, "magnetic_order": "none"}, "notes_on_the_results": {"notes": ["By Löwdin's projections, Cu1's d orbitals hold 9.77 electrons, and dxy + dx²−y² − (dxz + dyz)/2 − dz² is −0.01, with z along the axis of Vzz; Cu2's d orbitals hold 9.77 electrons, and dxy + dx²−y² − (dxz + dyz)/2 − dz² is −0.02, with z along the axis of Vzz. These counts move charge from anions to cations, so they compare only between sites with like neighbours, and to about 0.03 electron. A positive imbalance makes Vzz more positive, but uneven p orbitals, which aren't counted, often outweigh it.", "Where the asymmetry is near 1, Vzz's sign and axis say little."]}, "run_times": {"this_property": ["r²SCAN single point with electric field gradients (14 atoms, 224 k-points): 45 s on 4 vCPUs (Intel Xeon).", "r²SCAN single point (14 atoms, 224 k-points): 49 s on 4 vCPUs (Intel Xeon).", "Together these used 6.3 vCPU-minutes."]}}